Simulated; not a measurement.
{"formula": "Na2RhF5", "space_group": "Cmcm", "property": "spin–orbit splittings at the band edges", "method": {"name": "r²SCAN with spin–orbit coupling", "program": "dft", "known_error": "In our tests on 11 semiconductors with no atom heavier than tellurium, r²SCAN's split-off energies were typically 5% under the measured ones (in Carrier and Wei, arXiv:cond-mat/0403409), while its gaps are usually too narrow, and its spin splittings have had only one test against measurement (Sakano et al., arXiv:1205.3005)."}, "notes": ["The bands, and so the gap, were made self-consistent with spin–orbit coupling, with no atom moved.", "The crystal has an inversion, which with time reversal keeps every level twofold, so no band's spins are split.", "Coordinates of k are in the reciprocal axes of the conventional cell."], "caution": "The crystal's structure or ground state is in some doubt; see the notes after the results.", "structure": {"cell": {"a": 3.987, "b": 11.376, "c": 10.675}, "sites": [["Na", "8f", 0, 0.1412, 0.0647], ["Rh", "4c", 0, 0.835, 0.25], ["F", "4c", 0, 0.3107, 0.25], ["F", "8f", 0, 0.0457, 0.6187], ["F", "8f", 0, 0.2821, 0.61]], "relaxed_in": "r²SCAN", "starting_structure": "a calculated one from the Alexandria database"}, "values": {"r²SCAN_gap_without_the_coupling_eV": 1.05, "r²SCAN_gap_with_the_coupling_eV": 0.98, "valence_top_at": "near k = (0.5, 0, 0)", "conduction_bottom_at": "zone-boundary point k = (0, 1, 0)", "valence_spin_splitting_meV": 0, "valence_spin_splitting_coefficient_α_eV_Å": 0, "conduction_spin_splitting_meV": 0, "conduction_spin_splitting_coefficient_α_eV_Å": 0}, "ground_state": {"method": "r²SCAN", "program": "dft", "energy_above_hull_meV_per_atom": 59, "magnetic_order": "none"}, "notes_on_the_results": {"notes": ["Without the coupling, the valence edge at the zone-boundary point k = (0.5, 0.5, 0) has three levels within 73 meV. With it, the second pair of levels there lies 22 meV lower than the first, and the third 214 meV lower. The closest fit to one threefold level has a split-off energy of 197 meV. That doesn't count as a value, since without the coupling another level lies only 23 meV beyond them, and may be among those pairs.", "Without the coupling, the conduction edge isn't a threefold level that lies clear of the other bands, so it gets no split-off energy.", "The remaining notes are on the crystal's structure and ground state.", "In our tests on compounds of Rh, Ir, Pd, Pt or Au with oxygen or a halogen, so narrow a gap in r²SCAN was typically 45 to 65% narrower than HSE06's, which may itself be too wide."]}, "run_times": {"this_property": ["r²SCAN+SOC single point with band energies (16 atoms, 48 k-points, with a search for the band edges over many further k-points): 13 s on 16 vCPUs (Intel Xeon)."]}}